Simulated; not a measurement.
{"material": "amorphous SiO₂/largely crystalline HfO₂ with an oxide layer of 50% Ge and 50% In", "family": "dipole layers between amorphous silica and largely crystalline hafnia", "design": {"dopant": "In", "codopant": "Ge", "share": 50}, "added_cations_1e14_per_cm2": {"Ge": 3.63, "In": 3.63}, "method": "Learned potentials made this structure. NEP89 quenched the two films, and PET-MAD relaxed them, and then, with every mass set to 25 u, melted the middle of the stack at 5000 K, held it at 3200 K for 4.5 ps, cooled it to 1400 K in 9 ps and then to 100 K, and relaxed it. r²SCAN at 500 eV (PAW, Γ point, dipole correction) then relaxed it for up to 12 steps, towards 0.12 eV/Å. Atoms tagged 0 stayed where the potentials put them, and those tagged 2 moved as one body. The undoped stacks' and crystalline oxides' values were calculated beforehand in the DFT code, with the same PAW files. A threshold shift is the vacuum step of a blank, which is the same stack with a layer of HfO₂, less this stack's.", "check_against_measurements": "This method missed its check: for six elements, differences between mean shifts were 0.32 V off, where 0.25 was allowed and predicting no change gives 0.44. That supports a large change's direction, and not its size. The other quantities are unchecked. No measured shift was compared for Ge. No measured shift was compared for In.", "limits": "There is no silicon channel, gate metal or fixed charge, and the layer was put at the interface by hand. The potentials have no explicit long-range electrostatics. PET-MAD's energies favour large dipoles more than r²SCAN's do, so it probably exaggerates differences between layers. The slab's free faces can set its gap. The melt's height is fixed by an assumed volume for each oxide, which the added thickness mostly repeats.", "note": "This is one small glass. Its step scatters from glass to glass by 0.6 to 1.2 V, depending on the layer, so only the mean of many is a prediction. A state's shares are as the DFT code divides it among the atoms, and another division would give other shares.", "zero_of_the_shifts": "The blank only adds HfO₂ to HfO₂, which should shift nothing, yet its vacuum step lies 0.26 ± 0.05 V from that of the stack with no layer, for an unknown cause. So the zero of these shifts is unsure by about that much, and those from the blank were mostly more negative than the measured ones. This layer's mean shift is negative from the blank and positive from the stack with no layer, so the calculation doesn't show which way it moves a threshold.", "threshold_shift_of_all_cells_V": {"mean": -0.031, "standard_error": 0.067, "cells": 126, "mean_from_the_stack_with_no_layer": 0.234}, "r2SCAN": {"vacuum_step_hafnia_less_silica_eV": -1.517, "slab_gap_eV": 2.501, "highest_filled_state_shares": {"O": 0.94, "Si": 0.0, "Hf": 0.05, "In": 0.0, "Ge": 0.0}, "lowest_empty_state_shares": {"O": 0.54, "Si": 0.03, "Hf": 0.06, "In": 0.32, "Ge": 0.06}, "threshold_shift_V": -0.027, "largest_force_left_eV_per_angstrom": 0.099, "dopants": {"Ge": {"effective_coordination_number": 3.91, "oxygen_bond_angstrom": 1.76, "share_of_its_oxygens_on_Si": 0.33, "share_of_its_oxygens_on_Hf": 0.53}, "In": {"effective_coordination_number": 4.48, "oxygen_bond_angstrom": 2.111, "share_of_its_oxygens_on_Si": 0.56, "share_of_its_oxygens_on_Hf": 0.39}}, "Si_O_Si_bridges": 39, "oxygens_on_one_Si": 18, "O_O_bonds": 0}, "structure_from_the_learned_potentials": {"cell_angstrom": [10.5, 10.5, 29.0], "elements": "O Si Si Si O O O Si O O O O O O O Si O O Si Si O O Si O O Si O O Si O Si O Si O Si O O O Si O O O O O Si Si O O O Si O O O O Si O O Si O O O O O Si O Si O Si Si Si O O O O O Hf O Hf O O Hf Hf Hf Hf Hf O O O Hf O O O O Hf O Hf O O O O O O O O O O O O O Hf O Hf Hf O Hf Hf O O O O Hf Hf O O O Hf O O Hf O Hf Hf Hf O O O Hf O O O O Hf O O O In Ge Ge O In O O In O O O O O O Ge Ge O O O In O", "tags": "1110101001101010110001001000111010000111111011110110101010000101001110101111211111112121212222212212122212221221222111112111222111222211221221211111111111111111111111", "positions_angstrom": [[10.076, 2.396, 14.549], [6.292, 9.587, 10.391], [2.096, 7.455, 11.855], [6.634, 8.382, 7.495], [5.601, 1.647, 15.48], [3.826, 2.789, 8.81], [7.481, 0.12, 10.902], [9.465, 2.589, 8.262], [0.504, 2.255, 7.799], [7.469, 6.634, 13.021], [1.162, 7.852, 10.578], [0.215, 10.23, 7.756], [6.128, 8.412, 11.493], [9.564, 5.928, 6.075], [4.871, 10.379, 10.406], [0.152, 10.073, 6.121], [0.915, 3.294, 11.438], [7.883, 4.778, 11.172], [8.408, 1.641, 5.826], [4.251, 2.934, 7.27], [5.741, 6.997, 7.496], [1.722, 8.056, 13.318], [5.97, 5.375, 7.417], [7.142, 5.053, 6.354], [5.528, 5.918, 11.126], [5.689, 0.572, 6.088], [8.088, 7.968, 6.951], [10.138, 7.206, 8.386], [0.117, 2.011, 10.857], [1.761, 5.846, 12.204], [6.427, 4.745, 10.48], [8.391, 1.663, 7.46], [4.058, 3.109, 10.368], [6.766, 9.087, 8.937], [2.854, 0.858, 6.133], [1.548, 0.157, 5.461], [4.211, 0.313, 5.418], [1.114, 1.021, 9.996], [0.029, 6.858, 9.915], [0.302, 10.371, 14.056], [5.611, 3.37, 10.738], [4.178, 2.103, 17.827], [3.133, 4.406, 10.625], [4.683, 4.481, 6.971], [8.618, 5.911, 12.128], [5.12, 7.23, 11.949], [4.939, 7.004, 13.59], [9.397, 2.413, 9.856], [3.076, 2.492, 6.208], [4.628, 0.949, 18.895], [0.714, 5.372, 9.873], [6.43, 4.784, 8.853], [9.292, 6.893, 10.978], [9.149, 4.119, 7.866], [9.069, 8.939, 16.253], [2.651, 0.53, 7.744], [3.131, 10.21, 12.56], [9.586, 7.378, 6.852], [9.504, 0.503, 5.427], [8.792, 3.213, 5.427], [6.974, 1.133, 5.237], [3.627, 1.938, 11.374], [6.045, 9.573, 6.582], [4.252, 0.505, 11.799], [5.433, 1.809, 7.124], [8.686, 4.574, 6.372], [8.241, 0.488, 13.812], [9.832, 1.037, 13.704], [1.608, 4.692, 11.041], [1.196, 0.878, 8.377], [7.776, 2.994, 15.78], [10.424, 8.464, 5.955], [8.513, 2.358, 20.116], [5.724, 4.186, 14.895], [1.537, 2.566, 20.151], [8.533, 6.231, 18.075], [10.244, 1.07, 21.948], [3.176, 3.596, 19.476], [4.945, 7.819, 19.996], [9.653, 10.475, 16.642], [5.529, 3.358, 16.882], [8.697, 1.384, 18.415], [10.162, 8.967, 19.53], [6.838, 8.83, 19.634], [6.744, 4.85, 23.336], [3.261, 7.107, 18.119], [4.995, 8.802, 23.701], [1.962, 5.155, 19.726], [4.995, 7.434, 22.23], [9.872, 8.062, 15.221], [3.239, 3.599, 21.75], [6.743, 6.317, 21.942], [10.247, 3.599, 21.753], [10.243, 4.848, 23.339], [3.242, 1.07, 21.945], [9.685, 3.786, 15.868], [4.991, 3.552, 23.701], [1.496, 8.798, 23.702], [7.479, 9.092, 15.981], [10.243, 6.318, 21.946], [1.711, 3.644, 17.893], [1.496, 3.551, 23.713], [1.493, 0.741, 23.763], [8.493, 0.744, 23.762], [4.001, 4.678, 17.431], [8.49, 5.996, 23.76], [6.751, 3.597, 21.753], [4.995, 0.742, 23.755], [4.998, 2.019, 20.108], [4.994, 2.183, 22.229], [6.751, 8.846, 21.747], [0.21, 4.036, 19.477], [1.493, 7.433, 22.228], [1.492, 5.995, 23.76], [8.494, 7.435, 22.228], [1.929, 5.546, 17.322], [5.747, 10.329, 18.316], [0.122, 0.527, 18.883], [0.029, 5.75, 18.175], [1.286, 7.848, 20.197], [10.244, 10.095, 23.333], [2.978, 8.571, 19.495], [6.638, 4.862, 17.839], [5.048, 4.771, 19.819], [3.245, 6.319, 21.946], [6.746, 10.098, 23.332], [10.246, 8.847, 21.746], [8.314, 10.169, 19.456], [6.917, 3.762, 19.681], [8.549, 7.675, 20.099], [1.493, 2.186, 22.237], [8.496, 2.187, 22.235], [3.243, 10.094, 23.332], [8.499, 3.553, 23.712], [1.315, 9.008, 18.099], [2.088, 0.523, 16.206], [3.242, 4.847, 23.337], [6.747, 1.069, 21.943], [8.579, 4.892, 19.615], [4.995, 5.995, 23.763], [8.497, 8.801, 23.703], [5.082, 6.249, 18.371], [3.243, 8.846, 21.745], [3.392, 10.494, 19.27], [9.736, 3.019, 17.746], [5.767, 10.146, 16.076], [6.673, 2.718, 14.468], [7.24, 0.911, 12.425], [3.633, 7.627, 11.43], [0.523, 6.603, 14.302], [8.515, 5.596, 16.132], [0.752, 5.031, 15.681], [2.233, 9.981, 14.34], [5.39, 6.792, 16.174], [2.577, 6.666, 15.515], [5.552, 0.594, 12.836], [9.702, 5.377, 13.205], [4.102, 9.152, 15.308], [9.88, 1.32, 12.091], [4.095, 7.376, 15.132], [0.912, 0.044, 17.324], [7.2, 2.665, 12.824], [6.854, 2.345, 18.168], [9.277, 8.19, 17.746], [6.881, 6.069, 14.854], [6.783, 7.396, 18.272]]}, "structure_after_r2SCAN": {"cell_angstrom": [10.5, 10.5, 29.0], "elements": "O Si Si Si O O O Si O O O O O O O Si O O Si Si O O Si O O Si O O Si O Si O Si O Si O O O Si O O O O O Si Si O O O Si O O O O Si O O Si O O O O O Si O Si O Si Si Si O O O O O Hf O Hf O O Hf Hf Hf Hf Hf O O O Hf O O O O Hf O Hf O O O O O O O O O O O O O Hf O Hf Hf O Hf Hf O O O O Hf Hf O O O Hf O O Hf O Hf Hf Hf O O O Hf O O O O Hf O O O In Ge Ge O In O O In O O O O O O Ge Ge O O O In O", "tags": "1110101001101010110001001000111010000111111011110110101010000101001110101111211111112121212222212212122212221221222111112111222111222211221221211111111111111111111111", "positions_angstrom": [[10.076, 2.184, 14.521], [6.262, 9.519, 10.382], [2.09, 7.387, 11.821], [6.634, 8.382, 7.495], [5.573, 1.462, 15.333], [3.826, 2.789, 8.81], [7.468, 0.025, 10.874], [9.465, 2.589, 8.262], [0.504, 2.255, 7.799], [7.468, 6.522, 12.984], [1.131, 7.798, 10.576], [0.215, 10.23, 7.756], [6.103, 8.328, 11.467], [9.564, 5.928, 6.075], [4.838, 10.297, 10.376], [0.152, 10.073, 6.121], [0.878, 3.236, 11.445], [7.872, 4.668, 11.14], [8.408, 1.641, 5.826], [4.251, 2.934, 7.27], [5.741, 6.997, 7.496], [1.762, 7.939, 13.305], [5.97, 5.375, 7.417], [7.142, 5.053, 6.354], [5.515, 5.825, 11.11], [5.689, 0.572, 6.088], [8.088, 7.968, 6.951], [10.138, 7.206, 8.386], [0.086, 1.955, 10.853], [1.729, 5.778, 12.18], [6.42, 4.666, 10.462], [8.391, 1.663, 7.46], [4.055, 3.045, 10.373], [6.766, 9.087, 8.937], [2.854, 0.858, 6.133], [1.548, 0.157, 5.461], [4.211, 0.313, 5.418], [1.108, 0.994, 9.994], [0.018, 6.797, 9.896], [0.254, 10.162, 13.949], [5.613, 3.29, 10.712], [4.111, 1.827, 17.65], [3.121, 4.325, 10.668], [4.683, 4.481, 6.971], [8.608, 5.799, 12.084], [5.093, 7.141, 11.9], [4.911, 6.887, 13.526], [9.385, 2.386, 9.85], [3.076, 2.492, 6.208], [4.569, 0.662, 18.695], [0.73, 5.319, 9.841], [6.43, 4.784, 8.853], [9.271, 6.791, 10.94], [9.149, 4.119, 7.866], [9.017, 8.661, 16.116], [2.651, 0.53, 7.744], [3.078, 10.123, 12.503], [9.586, 7.378, 6.852], [9.504, 0.503, 5.427], [8.792, 3.213, 5.427], [6.974, 1.133, 5.237], [3.634, 1.863, 11.369], [6.045, 9.573, 6.582], [4.221, 0.41, 11.77], [5.433, 1.809, 7.124], [8.686, 4.574, 6.372], [8.207, 0.324, 13.777], [9.8, 0.856, 13.648], [1.585, 4.616, 11.024], [1.196, 0.878, 8.377], [7.739, 2.81, 15.658], [10.424, 8.464, 5.955], [8.386, 2.046, 19.97], [5.669, 4.026, 14.778], [1.438, 2.259, 19.99], [8.442, 5.965, 17.989], [10.138, 0.752, 21.786], [3.08, 3.284, 19.308], [4.848, 7.521, 19.847], [9.545, 10.211, 16.524], [5.436, 3.136, 16.733], [8.557, 1.084, 18.267], [10.069, 8.694, 19.391], [6.742, 8.55, 19.484], [6.638, 4.53, 23.174], [3.158, 6.834, 17.98], [4.89, 8.482, 23.539], [1.882, 4.853, 19.552], [4.89, 7.114, 22.069], [9.895, 7.834, 15.112], [3.134, 3.28, 21.589], [6.638, 5.998, 21.78], [10.142, 3.28, 21.592], [10.138, 4.529, 23.177], [3.136, 0.751, 21.783], [9.643, 3.568, 15.821], [4.885, 3.233, 23.539], [1.391, 8.479, 23.54], [7.424, 8.76, 15.779], [10.137, 5.999, 21.784], [1.617, 3.337, 17.726], [1.39, 3.232, 23.551], [1.387, 0.422, 23.601], [8.388, 0.426, 23.6], [3.897, 4.414, 17.284], [8.384, 5.677, 23.598], [6.645, 3.278, 21.591], [4.889, 0.424, 23.593], [4.908, 1.693, 19.945], [4.889, 1.864, 22.068], [6.646, 8.528, 21.586], [0.115, 3.727, 19.33], [1.387, 7.114, 22.066], [1.387, 5.676, 23.598], [8.389, 7.116, 22.066], [1.861, 5.256, 17.19], [5.716, 10.07, 18.118], [-0.0, 0.258, 18.776], [-0.077, 5.425, 18.019], [1.188, 7.545, 20.033], [10.138, 9.776, 23.172], [2.877, 8.281, 19.342], [6.556, 4.606, 17.714], [4.944, 4.451, 19.657], [3.14, 6.0, 21.784], [6.64, 9.779, 23.17], [10.14, 8.528, 21.585], [8.218, 9.874, 19.328], [6.829, 3.476, 19.535], [8.452, 7.376, 19.938], [1.387, 1.867, 22.075], [8.39, 1.868, 22.073], [3.137, 9.775, 23.17], [8.393, 3.234, 23.55], [1.218, 8.764, 17.964], [1.974, 0.36, 16.134], [3.137, 4.528, 23.175], [6.642, 0.75, 21.781], [8.486, 4.596, 19.507], [4.89, 5.676, 23.601], [8.392, 8.482, 23.542], [4.986, 5.982, 18.236], [3.137, 8.527, 21.584], [3.353, 10.184, 19.073], [9.636, 2.71, 17.656], [5.783, 9.945, 15.854], [6.628, 2.583, 14.352], [7.216, 0.767, 12.397], [3.615, 7.53, 11.357], [0.55, 6.39, 14.2], [8.464, 5.38, 16.036], [0.714, 4.781, 15.545], [2.191, 9.842, 14.284], [5.283, 6.55, 16.092], [2.519, 6.429, 15.4], [5.524, 0.439, 12.808], [9.692, 5.211, 13.121], [4.035, 8.96, 15.253], [9.844, 1.218, 12.054], [4.019, 7.189, 15.048], [0.807, -0.184, 17.228], [7.194, 2.517, 12.728], [6.756, 2.082, 18.0], [9.189, 7.918, 17.612], [6.845, 5.938, 14.796], [6.691, 7.128, 18.13]]}, "run_times": ["melt and quench of 2 cells with the learned potential PET-MAD, 64 runs (166 atoms): 2,093 to 8,731 s each on 4 vCPUs (AMD EPYC, Intel Xeon).", "r²SCAN relaxation, 128 runs (166 atoms): 123 to 1,197 s each on 16 vCPUs (AMD EPYC, Intel Xeon).", "HSE06 single point, 4 runs (166 atoms): 577 to 977 s each on 16 vCPUs (AMD EPYC, Intel Xeon)."]}